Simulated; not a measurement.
{"material": "amorphous Si₆₃Al₃₇ oxide", "nominal_atomic_percent": {"Al": 13.14, "O": 64.48, "Si": 22.38}, "how_its_cells_were_made": "The learned potential PET-MAD-S 1.6 cooled 6 melts of about 101 atoms (starting temperature 4000 to 4500 K) at 88 to 99 K/ps, with its pressure corrected to DFT's, to 45% of their starting temperature, and then to 300 K in a few ps. VASP, in r²SCAN+rVV10 without spin, then relaxed each glass's atoms and volume at 0 K. Springs kept the hot anions from pairing. So fast a quench leaves more disorder than a real glass has, and the composition may really crystallise or unmix.", "cell": "Number 1 of 6. One cell's values scatter about the glass's.", "atoms_in_the_cell": {"Al": 14, "O": 67, "Si": 23}, "structure": {"method": "A learned potential's quench, last relaxed in r²SCAN+rVV10 by our DFT code.", "cubic_cell_side_angstrom": 11.486, "positions_angstrom": {"Al": [[11.17, 1.15, 9.39], [3.17, 9.21, 6.43], [8.83, 5.57, 6.44], [5.99, 10.22, 6.76], [1.31, 5.66, 4.64], [5.9, 5.0, 7.79], [3.82, 0.94, 5.97], [10.44, 3.84, 4.02], [6.78, 7.7, 5.69], [4.1, 2.53, 8.81], [7.24, 0.68, 5.48], [3.91, 8.14, 1.54], [3.05, 11.08, 8.4], [6.5, 2.71, 9.96]], "O": [[6.67, 3.86, 11.21], [10.43, 7.53, 10.41], [6.43, 9.36, 4.98], [10.89, 9.72, 8.93], [6.1, 10.86, 10.96], [7.55, 1.76, 2.22], [9.71, 0.2, 1.91], [6.11, 3.99, 2.33], [1.08, 0.22, 8.65], [5.38, 6.8, 5.29], [10.08, 5.35, 3.28], [2.68, 3.35, 9.18], [6.13, 6.25, 1.03], [6.57, 8.57, 7.29], [3.13, 7.51, 6.58], [8.06, 1.94, 6.59], [7.49, 11.22, 7.15], [0.76, 10.96, 1.42], [8.34, 0.34, 4.22], [6.88, 2.71, 4.59], [11.33, 7.51, 7.92], [0.96, 5.19, 8.44], [8.77, 8.16, 8.54], [3.82, 9.29, 4.73], [5.61, 3.49, 8.64], [2.52, 11.15, 5.88], [0.1, 2.81, 9.28], [5.51, 0.33, 5.68], [9.86, 0.74, 8.24], [9.71, 7.22, 1.4], [9.89, 5.37, 7.75], [10.23, 9.64, 0.45], [8.3, 6.99, 5.73], [4.38, 10.14, 7.42], [0.97, 6.8, 3.36], [5.31, 8.09, 2.77], [7.25, 4.51, 6.66], [9.85, 2.38, 3.36], [7.6, 1.62, 9.22], [9.23, 4.06, 5.38], [0.65, 7.83, 0.87], [3.54, 11.06, 10.04], [6.58, 8.53, 9.9], [10.81, 0.58, 10.98], [0.19, 5.91, 5.92], [5.26, 10.6, 2.89], [4.39, 5.22, 7.08], [0.75, 3.83, 4.41], [7.77, 6.96, 2.96], [2.02, 9.62, 7.87], [3.75, 1.19, 7.73], [5.01, 1.71, 3.12], [7.08, 8.75, 0.98], [2.96, 6.73, 1.54], [2.85, 0.11, 2.95], [8.37, 4.96, 1.37], [6.82, 6.28, 8.51], [2.42, 9.02, 2.28], [4.28, 0.58, 0.89], [0.6, 1.32, 5.09], [0.83, 10.36, 3.98], [3.0, 5.53, 4.87], [4.61, 8.85, 0.18], [3.04, 2.29, 5.18], [0.03, 10.54, 6.43], [1.23, 3.11, 6.92], [5.02, 1.71, 10.2]], "Si": [[10.61, 8.08, 0.41], [8.33, 0.94, 7.99], [10.74, 11.14, 0.78], [10.32, 8.2, 8.95], [1.25, 3.59, 8.5], [4.36, 0.4, 2.46], [0.54, 10.32, 7.96], [11.39, 5.95, 7.49], [4.71, 0.24, 10.87], [3.95, 6.28, 5.94], [0.96, 11.26, 5.33], [8.92, 1.15, 2.94], [6.81, 4.73, 1.04], [6.67, 7.5, 1.92], [6.38, 2.56, 2.99], [1.61, 7.41, 2.07], [7.2, 7.83, 8.61], [1.49, 2.67, 5.4], [5.16, 9.37, 3.93], [7.84, 3.32, 5.75], [6.1, 9.25, 11.24], [1.7, 10.5, 2.63], [9.07, 6.09, 2.32]]}}, "density": {"method": "The volume that VASP's r²SCAN+rVV10 gave after the learned potential's quench.", "known_error": "It was 4% from the measured density (root mean square) in 45 oxide glasses and dense films.", "g_per_cm3": 2.3}, "thermal_conductivity": {"method": "Calculated by the harmonic theory of Allen and Feldman, in r²SCAN+rVV10 without spin, by our plane-wave PAW DFT code. That relaxed the cell's atoms again at its volume, to 0.003 eV/Å, and found its force constants by perturbation theory, at 500 eV and Γ. They were interpolated to 4×4×4 wavevectors, with the long-ranged forces of the Born charges. A mode's diffusivity sums its couplings to the others by the heat flux, and we gave that sum's delta function a Gaussian's standard deviation of 1.4 meV, which is four spacings of the lower half of the modes. The modes have Bose–Einstein statistics, and the structure is frozen at every temperature. Anharmonicity, the long free paths of sound waves, any electrons' heat and a film's interfaces are left out.", "known_error": "It usually reads low, and it failed its check on films. For about 55 bulk oxide glasses at room temperature, it gave a median 0.8 of the measured value, and 0.65 to 1.1 for eight in ten. About a quarter of those were measured as diffusivities, which we multiplied by our own heat capacities. For 19 oxide and nitride films the median was 0.8 too, but that range was 0.5 to 1.6, and it predicted the changes between one laboratory's films no better than assuming none. In–Zn and In–Ga–Zn oxides read 0.45 to 0.75, and no oxide of Hf or Zr could be checked. Other temperatures are nearly unchecked, and the cold values can be much lower still, as Si₃N₄'s was at 100 K.", "at_300_k_w_per_m_k": 0.927, "along_x_y_and_z_at_300_k_w_per_m_k": [0.897, 0.916, 0.969], "by_temperature_w_per_m_k": {"100 K": 0.453, "150 K": 0.638, "200 K": 0.767, "250 K": 0.859, "300 K": 0.927, "400 K": 1.02, "500 K": 1.07, "600 K": 1.11}}, "dielectric_response": {"method": "Perturbation theory in r²SCAN+rVV10 by our DFT code, on a shifted 2×2×2 mesh, with the ions' part from the harmonic modes at Γ. One soft mode can dominate that part in a cell.", "known_error": "These weren't themselves checked against measurements. In 356 oxide cells both constants were a median 2% above those of a method in VASP, whose static constant erred by about 25% against measured oxides. That one was 1.6 to 1.8 times too high for five of nine films with much La or Zr, and only 0.4 to 0.6 of the four highest measured constants, those of Nb₂O₅, SrTa₂O₆, LaLuO₃ and a bismuth borate.", "electronic_dielectric_constant": 2.22, "static_dielectric_constant": 4.62, "mean_born_charges_e": {"Al": 2.64, "O": -1.63, "Si": 3.15}}, "run_times": ["r²SCAN+rVV10 relaxation, perturbation theory with a field and Allen–Feldman sums in our DFT code (104 atoms): 500 s on 16 vCPUs (AMD EPYC)."]}